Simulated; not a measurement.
{"formula": "In2TiO5", "space_group": "Pnma", "property": "elastic stiffness", "method": {"name": "r²SCAN, from the stresses under strains of about 1% with the atoms relaxed, at 0 K", "program": "dft", "known_error": "In our tests of r²SCAN on semiconductors and insulators without moments, the bulk modulus was typically 6% from the measured one (167 crystals), and the shear modulus 4%, mostly too high (57)."}, "notes": ["The constants are the independent ones, in Voigt's notation, with x along a and y in the plane of a and b.", "The first three moduli are a polycrystal's, as Hill's means of Reuss's and Voigt's bounds, and they give the sound speeds and the Debye temperature. The hydrostatic bulk modulus is a single crystal's, in the limit of zero pressure. The minimum conductivity is Cahill's estimate of what vibrations alone would carry in the same solid fully disordered, at high temperature, and isn't the crystal's.", "An elastically stable crystal can still have unstable vibrations.", "The remaining notes are on the crystal's structure and ground state.", "The gap in r²SCAN is typically 20 to 30% too narrow, by our tests."], "structure": {"cell": {"a": 7.278, "b": 3.5, "c": 14.955}, "sites": [["In", "4c", 0.1, 0.25, 0.0835], ["In", "4c", 0.1725, 0.25, 0.7395], ["Ti", "4c", 0.1088, 0.25, 0.4221], ["O", "4c", 0.241, 0.25, 0.3195], ["O", "4c", 0.3464, 0.25, 0.4957], ["O", "4c", 0.3714, 0.25, 0.1487], ["O", "4c", 0.4265, 0.25, 0.9545], ["O", "4c", 0.4391, 0.25, 0.6756]], "relaxed_in": "r²SCAN", "starting_structure": "a calculated one from the Materials Project"}, "values": {"bulk_modulus_GPa": 183, "shear_modulus_GPa": 81.5, "young_modulus_GPa": 213, "poisson_ratio": 0.31, "elastically_stable": true, "elastic_constants_GPa": {"C11": 257, "C12": 141, "C13": 111, "C22": 342, "C23": 150, "C33": 273, "C44": 82.5, "C55": 80.8, "C66": 89.3}, "density_g_per_cm3": 6.23, "hydrostatic_bulk_modulus_GPa": 180, "bulk_modulus_bounds_GPa": [180, 186], "shear_modulus_bounds_GPa": [81.1, 81.8], "universal_anisotropy_index": 0.08, "bulk_over_shear_modulus": 2.25, "young_moduli_along_x_y_z_GPa": [188, 229, 194], "linear_compressibilities_along_x_y_z_per_TPa": [2.42, 0.99, 2.13], "longitudinal_sound_speed_km_per_s": 6.84, "transverse_sound_speed_km_per_s": 3.62, "mean_sound_speed_km_per_s": 4.04, "debye_temperature_K": 527, "minimum_lattice_thermal_conductivity_W_per_m_K": 1.5}, "measured": ["Measured: density 6280 kg/m³.", "Measured: density 6.25 g/cm³ (measured density)."], "ground_state": {"method": "r²SCAN", "program": "dft", "energy_above_hull_meV_per_atom": 0, "magnetic_order": "none"}, "run_times": {"this_property": ["r²SCAN relaxation in a fixed cell for the elastic constants, 7 runs (32 atoms, 48 k-points): from 23 s (3 steps) to 1.9 min (7 steps) on 16 vCPUs, summing to 10 min."]}}